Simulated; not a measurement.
{"formula": "CdPdH2F8", "space_group": "C2/m", "property": "effective masses", "method": {"name": "r²SCAN+rVV10 without spin–orbit coupling or phonons, as the bare bands' conductivity masses, averaged over each edge's carriers at 300 K", "program": "The DFT code and BoltzTraP2 26.3.1"}, "notes": ["A carrier's mass is the harmonic mean over directions.", "The distance to the next band is the least at one k-point, among the states within 0.1 eV of the edge.", "Values are capped at 50 mₑ. A heavier mass is only rough, and the interpolation's noise can make it far too light.", "Coordinates of k are in the reciprocal axes of the conventional cell.", "The remaining notes are on the crystal's structure and ground state.", "In our tests on compounds of Rh, Ir, Pd, Pt or Au with oxygen or a halogen, the gap in r²SCAN+rVV10 was typically 30 to 50% narrower than HSE06's, which may itself be too wide."], "caution": "Some of these results are doubtful; see the notes after them.", "structure": {"cell": {"a": 8.07, "b": 5.546, "c": 6.524, "beta": 93.85}, "sites": [["Cd", "2a", 0, 0, 0], ["Pd", "2c", 0, 0, 0.5], ["H", "4i", 0.2752, 0, 0.7724], ["F", "4i", 0.236, 0, 0.554], ["F", "4i", 0.2755, 0, 0.9245], ["F", "8j", 0.0119, 0.2297, 0.2817]], "relaxed_in": "r²SCAN+rVV10", "starting_structure": "a calculated one from the Alexandria database"}, "values": {"electron_mass_mₑ": 4.2, "electron_masses_by_direction_mₑ": {"along c": 2.4, "along b": 3.5, "normal to the bc plane": "over 50"}, "electron_density_of_states_mass_mₑ": 8.5, "effective_density_of_conduction_states_at_300_K_per_cm3": 6.3e+20, "conduction_bottom_at": "zone-boundary point k = (0.5, 0.5, −0.5)", "distance_to_the_next_conduction_band_eV": 0.26, "hole_mass_mₑ": 5.2, "hole_masses_by_direction_mₑ": {"along a": 3.1, "along b": 3.9, "normal to the ab plane": "over 50"}, "hole_density_of_states_mass_mₑ": 6.8, "effective_density_of_valence_states_at_300_K_per_cm3": 4.4e+20, "valence_top_at": "zone-boundary point k = (1, 0, 0)", "distance_to_the_next_valence_band_eV": 0.36}, "ground_state": {"method": "r²SCAN+rVV10", "program": "dft", "energy_above_hull_meV_per_atom": 48, "magnetic_order": "none"}, "notes_on_the_results": {"notes": ["Electrons, whose edge lies at the zone-boundary point k = (0.5, 0.5, −0.5): 2.36 mₑ along c, 3.51 along b and 270 normal to the bc plane, with a harmonic mean of 4.21. Their density-of-states mass, with all bands and valleys, is 8.54 mₑ. At the edge's own wavevector, the next band lies 0.44 eV higher. Among the states within 0.1 eV of the edge, that vertical distance falls to about 0.26 eV.", "Holes, whose edge lies at the zone-boundary point k = (1, 0, 0): 3.15 mₑ along a, 3.86 along b and 240 normal to the ab plane, with a harmonic mean of 5.16. Their density-of-states mass, with all bands and valleys, is 6.76 mₑ. At the edge's own wavevector, the next band lies 0.53 eV lower. Among the states within 0.1 eV of the edge, that vertical distance falls to about 0.36 eV.", "The gap of these bands, 2.35 eV, is well under HSE06's with spin–orbit coupling, 4.13, so their edges may be other states than the real ones, or have other shapes."], "on_the_method": {"known_error": "We have no test on bands as narrow as its electrons' and holes', whose masses depend strongly on the functional, and whose real carriers often hop as small polarons."}}, "run_times": {"this_property": ["r²SCAN+rVV10 single point with band energies, 4 runs (12 atoms, 60 k-points): from 6 s (bands at 115 k-points) to 22 s (bands at 320 k-points) on 16 vCPUs (Intel Xeon), summing to 52 s.", "BoltzTraP2, band interpolation and Boltzmann transport (12 atoms, 4 bands, 364 irreducible k-points): 5 s on 4 vCPUs (AMD EPYC).", "Together these used 14 vCPU-minutes."]}}